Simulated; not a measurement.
{"formula": "Sr10Mg4FeMo5O30", "space_group": "P-1", "property": "band gap and magnetic moments under pressure", "method": {"name": "r²SCAN+U (U = 2.5 eV on Fe and 2.7 eV on Mo), from cells of slightly less and more volume with the shape and atoms relaxed, at 0 K", "program": "dft", "known_error": "In our tests of r²SCAN on nine mostly stiff crystals without moments, the gap's dE/d ln V was on average 1.0 eV from the measured one and its dE/dP 7 meV per GPa, though a soft crystal's error per GPa can be many times that, and those tests say nothing of a magnet's slopes."}, "notes": ["The remaining notes are on the crystal's structure and ground state.", "In our tests on oxides, the gap in r²SCAN with a U missed measured ones by 0.5 eV on average, and was about as often too wide as too narrow.", "r²SCAN+U can choose the wrong magnetic order, or give one to a crystal that really has none.", "With a U, an order of the d orbitals can distort a crystal far more than it really does."], "caution": "Some of these results are doubtful; see the notes after them.", "values": {"gap_slope_with_pressure_meV_per_GPa": null, "gap_slope_with_log_volume_eV": null, "least_direct_gap_slope_with_log_volume_eV": null, "log_moment_slope_with_log_volume": null, "hydrostatic_bulk_modulus_GPa": null}, "structure": {"cell": {"a": 9.654, "b": 9.731, "c": 14.725, "alpha": 108.46, "beta": 102.76, "gamma": 100.08}, "sites": [["Sr", "2i", 0.0254, 0.3012, 0.9251], ["Sr", "2i", 0.0754, 0.8999, 0.7756], ["Sr", "2i", 0.1256, 0.4985, 0.6259], ["Sr", "2i", 0.1746, 0.1004, 0.4753], ["Sr", "2i", 0.2241, 0.6988, 0.3238], ["Sr", "2i", 0.2743, 0.3014, 0.1751], ["Sr", "2i", 0.3257, 0.8992, 0.0249], ["Sr", "2i", 0.3755, 0.4998, 0.8754], ["Sr", "2i", 0.4244, 0.1018, 0.7263], ["Sr", "2i", 0.475, 0.6978, 0.5745], ["Mg", "2i", 0.0995, 0.1993, 0.7001], ["Mg", "2i", 0.1998, 0.4002, 0.3998], ["Mg", "2i", 0.2997, 0.5999, 0.0997], ["Mg", "2i", 0.4008, 0.8002, 0.8002], ["Fe", "1a", 0, 0, 0], ["Fe", "1f", 0.5, 0, 0.5], ["Mo", "2i", 0.0505, 0.5991, 0.8495], ["Mo", "2i", 0.15, 0.7993, 0.5504], ["Mo", "2i", 0.2507, 0.0006, 0.2501], ["Mo", "2i", 0.3506, 0.2003, 0.9502], ["Mo", "2i", 0.4497, 0.4006, 0.6503], ["O", "2i", 0.0008, 0.7034, 0.592], ["O", "2i", 0.0054, 0.787, 0.4338], ["O", "2i", 0.0257, 0.7901, 0.9206], ["O", "2i", 0.0738, 0.4059, 0.7773], ["O", "2i", 0.095, 0.4159, 0.2677], ["O", "2i", 0.1011, 0.4978, 0.1088], ["O", "2i", 0.1005, 0.9049, 0.2927], ["O", "2i", 0.1006, 0.9837, 0.1319], ["O", "2i", 0.1272, 0.9924, 0.6223], ["O", "2i", 0.1747, 0.6085, 0.4777], ["O", "2i", 0.1951, 0.6135, 0.9662], ["O", "2i", 0.2009, 0.695, 0.8066], ["O", "2i", 0.2033, 0.104, 0.9933], ["O", "2i", 0.2043, 0.1843, 0.8331], ["O", "2i", 0.2235, 0.1927, 0.321], ["O", "2i", 0.273, 0.8078, 0.1767], ["O", "2i", 0.2983, 0.3043, 0.6916], ["O", "2i", 0.2979, 0.8157, 0.666], ["O", "2i", 0.3006, 0.8969, 0.5059], ["O", "2i", 0.3038, 0.3868, 0.533], ["O", "2i", 0.3256, 0.393, 0.0214], ["O", "2i", 0.3757, 0.0075, 0.8771], ["O", "2i", 0.3972, 0.0165, 0.3647], ["O", "2i", 0.3974, 0.0972, 0.2062], ["O", "2i", 0.3991, 0.5039, 0.3918], ["O", "2i", 0.4052, 0.5852, 0.2326], ["O", "2i", 0.4263, 0.5934, 0.7219], ["O", "2i", 0.4731, 0.2092, 0.5784], ["O", "2i", 0.4968, 0.2155, 0.0666], ["O", "2i", 0.4987, 0.7034, 0.0921]], "relaxed_in": "r²SCAN+U (U = 2.5 eV on Fe and 2.7 eV on Mo)", "starting_structure": "a calculated one from the Materials Project"}, "ground_state": {"method": "r²SCAN+U", "program": "dft", "energy_above_hull_meV_per_atom": 2, "band_gap_eV": 0.77, "magnetic_order": "ferrimagnetic"}, "notes_on_the_results": {"notes": ["Under pressure the cell's shape doesn't follow smoothly, so the numbers that follow may be far off, and don't count as results. With 2% less and more volume (steps of 0.02 in ln V), and the shape and atoms relaxed, in the same magnetic order, the pressure changes by +3.01 and −2.71 GPa, which is a bulk modulus of 143 GPa. Each 1% of volume changes a by 0.41%, b by 0.25% and c by 0.35%, and the angles too. The r²SCAN+U gap changes by −69 meV when squeezed and by +74 meV when stretched, so dE/d ln V is 3.59 eV and dE/dP is −25.1 meV per GPa. The least direct gap is given no slope, since the cell folds the bands of a smaller one. The integral of the spin density's size, which is 0.09 μB per atom, changes by +1.71% when squeezed and by −1.57% when stretched, so d ln m/d ln V is −0.82.", "Its elastic constants didn't settle whether the structure is mechanically stable, and these results are for it with its symmetry kept.", "The remaining notes are on the crystal's structure and ground state.", "The crystal's relaxation began in space group I4/m with 50 atoms in the primitive cell, and didn't keep that symmetry.", "Its opposed Fe moments are equal, as in an antiferromagnet, and it counts as ferrimagnetic only because no symmetry relates their sites."]}, "run_times": {"this_property": ["r²SCAN+U relaxation in a fixed cell, 11 runs (100 atoms, 40 k-points, spin-polarised): from 10 min (4 steps) to 67 min (8 steps) on 16 vCPUs, summing to 4.6 h.", "r²SCAN+U single point with band energies, 3 runs (100 atoms, 40 k-points, bands at 42 k-points, spin-polarised): 3.9 to 20 min each on 16 vCPUs, summing to 29 min.", "Together these used 81 vCPU-hours."]}}